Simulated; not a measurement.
{"property": "core-level binding energies and their shifts (XPS)", "surface": "Si₀.₅Ge₀.₅(100)-(2×1), with one H on each dimer atom", "species": "ZnMe2 (dimethylzinc), after a reaction on the surface. It is split into CH3Zn (bonded to the surface's Ge) and CH3 (bonded to the surface's Si). Within the adsorbate 1 Zn–C bond opened. Within the slab 1 Ge–Si bond opened.", "structure_from": "r²SCAN+rVV10 in our DFT code relaxed it, after a search with a learned potential. That search was for the whole adsorbate and met this product on the way, so other products may lie lower, and the barrier to it wasn't calculated. In that functional it lies at -0.78 eV from the clean slab and the free adsorbate.", "slab": "The slab was cut from the bulk crystal, with 7 atomic layers and an H-capped back. The lowest 2 layers and their H are held. Here its cell has 28 Si, 28 Ge, 30 H, Zn and 2 C in all, on 1.22 nm², which makes 0.82 of the added species per nm². The alloy is one random arrangement, with each layer half Ge and every dimer Si–Ge, whereas Ge gathers at a real face.", "definition": "A binding energy is the energy that takes one electron out of that atom's core shell, with the other electrons relaxed and the nuclei held, as in the main line of an X-ray photoelectron spectrum (XPS). It counts from the clean face's vacuum level, with the substrate's own lines held where they are on the clean face, as spectra are aligned in practice. A measured spectrum counts from the sample's Fermi level, and so lies several eV lower, so it's the distances between the lines here, the substrate's included, that compare with one. A shift is this line less the other, so that a positive one is a higher binding energy. Its initial-state part is the change in the depth of the shell's Kohn–Sham level without a hole, and its final-state part is the rest, which is negative where the hole is better screened. Satellites, multiplets and vibrations are left out.", "method": "Plane-wave PAW DFT in VASP 6.6.1, in r²SCAN, HSE06 and PBEsol, all on that one structure, with a cutoff of 450 eV, real-space projectors, Gaussian smearing of 0.05 eV, a shifted 2×2 mesh, and the Coulomb kernel cut off across the vacuum. The PAW files are Si_GW, Ge_d, H, Zn and C. Each energy is the difference of two self-consistent total energies, with and without the hole (ΔSCF). The hole is spherical and has no spin, and the rest of the core is frozen. The runs have no spin. The electron leaves the slab. Our own classical correction turns the thin slab, with a hole in every cell, into a thick solid with one hole. It treats the hole as a charge in a layered dielectric (after Komsa and Pasquarello, Phys. Rev. Lett. 110, 095505, 2013), whose permittivity is the slab's own answer to a field in r²SCAN. With a hole the bands' fillings are held, with few or no empty bands, so VASP's warnings of too few bands and of their order are expected. The energy is minimised until a step gains under 3 meV, or for at most 16 steps (twice, if those still gain over 30), in PBEsol from the ground state's orbitals, and then in each other functional from the last one's. That aims at the state which grows out of the ground state, though where the hole pulls an empty level down, electrons can drift into it. Ge's 3d shell is in the valence, so a hole in its 3p shell stands in for one in 3d. HSE06 took one point of that mesh, plus r²SCAN's change from there to the whole mesh. Charges are Bader's, from critic2, and count the hole's own. They're only a rough guide to a shift, since a hole makes its atom's basin swell, and the border between two atoms of one element moves easily. So a species' gain of Bader electrons overstates what the hole draws from the slab, most of all where its atom is bonded to the surface. A bond here is a distance within about 0.4 Å of the sum of two covalent radii.", "scale": "The calculation gives only differences, so each functional is made to match one measured line of each element, which no shift depends on: Zn 2p3/2 at 1021.8 eV from the Fermi level in zinc (as given by the X-Ray Data Booklet), with HSE06 made to match r²SCAN on ZnMe2 gas instead; C 1s at 290.84 eV in CH4 gas (as given by Wang and Chong, 2025); Si 2p3/2 at 107.1 eV in SiH4 gas (our estimate from the 107.3 eV that Ozaki et al., 2016 give for Si 2p, which we take for the doublet's centre); Ge 3d5/2 at 36.85 eV in GeH4 gas (our estimate from the unresolved doublet's 36.9 eV in Perry and Jolly, 1973, on a later calibration). ", "known_errors": "Our lab check was on bare and ended faces of Si, Ge, diamond and SiC, small organic molecules on Si and Ge, and bare III–V faces. r²SCAN missed 31 measured shifts between two lines of one element in one sample by 0.12 eV on average, or 25% of their mean size (HSE06 by 0.12 eV and PBEsol by 0.14 eV), and by 0.6 at most, and had the right sign in 24 of the 25 of 0.2 eV or more. It missed 6 distances between lines of unlike elements by 0.17 eV on average, or 0.06% (HSE06 by 0.16 eV and PBEsol by 0.24 eV), and by 0.3 at most. In a change of those from one species or surface to another it missed by 0.23 eV, or 25% of the changes' mean size. That met our own marks. It had no case like this one, with such a species on this sort of substrate, so these values' errors may be larger. The scale of Zn is set in a metallic crystal, and carries over to other materials less well. On such scales r²SCAN's binding energies of gases were off from measurements by -0.1 to +0.1 eV for Sn, -1.2 to -0.3 eV for Ti, -1.1 to -0.3 eV for Cr, +0.3 to +0.4 eV for Fe and +0.2 to +0.9 eV for Co (at most 0.3%), and no other element was tested. A distance between such a line and another element's has that error too, and shifts between like compounds should be surer. On the molecules by which we chose the PAW files, r²SCAN's shifts differed on average from those of all-electron PySCF, whose whole core relaxes, by 0.14 eV for Zn (6%; 3 molecules; 0.29 eV in the final-state part alone), 0.05 eV for C (1%; 10 molecules; 0.03 eV in the final-state part alone), 0.18 eV for Si (7%; 6 molecules; 0.11 eV in the final-state part alone) and 0.04 eV for Ge (1%; 5 molecules; 0.10 eV in the final-state part alone). In tests on a few insulators and semiconductors, a line moved by 0.03 eV on average and 0.16 at most with the holes twice as far apart, at the same coverage (21 holes, in PBEsol); by 0.03 eV on average and 0.10 at most with a thicker slab (9 holes, in PBEsol); by 0.01 eV on average and 0.08 at most with a finer k-mesh (15 holes, in PBEsol); by 0.03 eV on average and 0.13 at most with a cutoff of 600 eV and exact projectors (9 holes, in r²SCAN). Between our thin slabs of one compound, the distance of the substrate's own lines from each other varies by up to about 0.4 eV (0.7 in SrTiO₃). No shift of a surface species from a free molecule was checked against measurements, and such a one also has the error of the face's vacuum level. The lines are for this coverage, and include the field of the species in the other cells. In three PBEsol tests outside metals, a quarter of the coverage moved a line by 0.14 to 0.37 eV, or 14 to 27% of the species' change to the vacuum level. A line also depends on its structure: bonds 0.02 Å shorter moved one molecule's Hf 4f by 0.22 eV.", "substrate": {"about": "Its own lines are of a hole on one atom near the clean slab's middle, which is only 4 Å under its outermost atoms, moved by their initial-state shifts to the mean of that element's atoms there.", "binding_energy_eV": {"Si 2p3/2": {"r²SCAN": 103.95, "HSE06": 104.0, "PBEsol": 104.08}, "Ge 3d5/2": {"r²SCAN": 33.63, "HSE06": 33.68, "PBEsol": 33.69}}, "standard_deviation_of_those_atoms'_levels_in_r²SCAN_eV": {"Si": 0.18, "Ge": 0.12}, "electronic_permittivity_in_the_slab's_middle_in_r²SCAN": 12.2, "change_of_the_vacuum_level_from_the_clean_face's_in_r²SCAN_eV": -0.3}, "lines": [{"line": "Zn 2p3/2", "atom": "Zn1", "which_is": "Zn in CH3Zn, bonded to C, and to Ge of the surface", "atoms_like_it_with_itself": 1, "bond_lengths_ang": {"C": [1.92], "surface Ge": [2.36]}, "height_over_the_clean_face's_outermost_heavy_atom_ang": 2.4, "binding_energy_eV": {"r²SCAN": 1027.3, "HSE06": 1027.33, "PBEsol": 1027.17}, "shifts": [{"from": "free ZnMe2's Zn bonded to 2 C", "eV": {"r²SCAN": -1.39, "HSE06": -1.36, "PBEsol": -1.48}, "initial-state_part_in_r²SCAN_eV": 0.77, "final-state_part_in_r²SCAN_eV": -2.16}], "in_r²SCAN": {"bader_charge_without_and_with_the_hole_e": [0.59, 0.96], "species'_gain_of_bader_electrons_with_the_hole": 0.51, "correction_for_the_hole's_images_already_included_eV": 2.74}}, {"line": "C 1s", "atom": "C2", "which_is": "C in CH3, bonded to 3 H, and to Si of the surface", "atoms_like_it_with_itself": 1, "bond_lengths_ang": {"H": [1.09, 1.09, 1.09], "surface Si": [1.88]}, "height_over_the_clean_face's_outermost_heavy_atom_ang": 1.7, "binding_energy_eV": {"r²SCAN": 288.97, "HSE06": 288.99, "PBEsol": 288.94}, "shifts": [{"from": "free ZnMe2's C bonded to 3 H and Zn", "eV": {"r²SCAN": -0.59, "HSE06": -0.57, "PBEsol": -0.75}, "initial-state_part_in_r²SCAN_eV": 1.28, "final-state_part_in_r²SCAN_eV": -1.87}], "in_r²SCAN": {"bader_charge_without_and_with_the_hole_e": [-0.7, -1.41], "species'_gain_of_bader_electrons_with_the_hole": 0.3, "correction_for_the_hole's_images_already_included_eV": 2.66}}, {"line": "C 1s", "atom": "C3", "which_is": "C in CH3Zn, bonded to 3 H and Zn", "atoms_like_it_with_itself": 1, "bond_lengths_ang": {"H": [1.09, 1.09, 1.09], "Zn": [1.92]}, "height_over_the_clean_face's_outermost_heavy_atom_ang": 4.2, "doubt": "The hole draws much of an electron from the slab, although it lies over 4 Å above the surface. That state may be weak in a spectrum, whose main line would then lie higher.", "binding_energy_eV": {"r²SCAN": 288.56, "HSE06": 288.55, "PBEsol": 288.65}, "shifts": [{"from": "free ZnMe2's C bonded to 3 H and Zn", "eV": {"r²SCAN": -1.0, "HSE06": -1.0, "PBEsol": -1.04}, "initial-state_part_in_r²SCAN_eV": 0.61, "final-state_part_in_r²SCAN_eV": -1.61}], "in_r²SCAN": {"bader_charge_without_and_with_the_hole_e": [-0.36, -1.18], "species'_gain_of_bader_electrons_with_the_hole": 0.43, "correction_for_the_hole's_images_already_included_eV": 3.17}}, {"line": "Si 2p3/2", "atom": "Si4", "which_is": "surface Si bonded to H, Si and Ge, and to C of the species", "atoms_like_it_with_itself": 1, "bond_lengths_ang": {"H": [1.49], "Si": [2.36], "Ge": [2.39], "species C": [1.88]}, "height_over_the_clean_face's_outermost_heavy_atom_ang": 0.1, "binding_energy_eV": {"r²SCAN": 104.38, "HSE06": 104.41, "PBEsol": 104.4}, "shifts": [{"from": "the substrate's own line", "eV": {"r²SCAN": 0.42, "HSE06": 0.41, "PBEsol": 0.32}, "initial-state_part_in_r²SCAN_eV": -0.07, "final-state_part_in_r²SCAN_eV": 0.49}], "in_r²SCAN": {"bader_charge_without_and_with_the_hole_e": [1.44, 0.31], "correction_for_the_hole's_images_already_included_eV": 2.39}}, {"line": "Ge 3d5/2", "atom": "Ge5", "which_is": "surface Ge bonded to H and 2 Ge, and to Zn of the species", "atoms_like_it_with_itself": 1, "bond_lengths_ang": {"H": [1.55], "Ge": [2.45, 2.45], "species Zn": [2.36]}, "height_over_the_clean_face's_outermost_heavy_atom_ang": 0.1, "binding_energy_eV": {"r²SCAN": 33.64, "HSE06": 33.69, "PBEsol": 33.69}, "shifts": [{"from": "the substrate's own line", "eV": {"r²SCAN": 0.0, "HSE06": 0.0, "PBEsol": 0.0}, "initial-state_part_in_r²SCAN_eV": -0.19, "final-state_part_in_r²SCAN_eV": 0.19}], "in_r²SCAN": {"bader_charge_without_and_with_the_hole_e": [0.16, -0.08], "correction_for_the_hole's_images_already_included_eV": 2.44}}], "agreement_of_the_functionals": {"shifts_whose_sign_they_agree_on": 4, "shifts_whose_sign_they_disagree_on": 0, "other_shifts_within_0.1_eV_of_zero_in_one_or_more": 1, "their_mean_span": "0.09 eV, or 13% of the shifts' mean size"}, "clean_face's_top_atoms'_binding_energies_in_r²SCAN_eV": ["Ge bonded to H, 2 Ge and Si, 0.0 Å deep: 33.85", "Si bonded to H and 3 Ge, 0.0 Å deep: 104.17", "Ge bonded to H, 2 Si and Ge, 0.0 Å deep: 33.84", "Ge bonded to H and 3 Si, 0.0 Å deep: 33.86", "Si bonded to H, Si and 2 Ge, 0.1 Å deep: 104.14", "Si bonded to H, 2 Si and Ge, 0.1 Å deep: 104.13", "Ge bonded to Si and 3 Ge, 1.2 Å deep: 33.63", "Si bonded to Si and 3 Ge, 1.3 Å deep: 103.95"], "structure": {"about": "In Å, with z along the outward normal. The atoms with lines are numbered, and the rest of the species and the slab's nearest atoms follow.", "cell_ang": [[11.067, 0.0, 0.0], [0.0, 11.067, 0.0], [0.0, 0.0, 24.0]], "atoms": ["Zn1 0.00 0.00 0.00", "C2 -2.44 1.74 -0.68", "C3 0.05 0.58 1.84", "Si4 -3.04 2.45 -2.33", "Ge5 0.14 -0.73 -2.24", "H -1.59 2.30 -0.28", "H -3.25 1.77 0.05", "H -2.15 0.70 -0.82", "H 0.35 1.63 1.89", "H -0.93 0.47 2.30", "H 0.76 -0.01 2.41", "H -4.03 3.51 -2.01", "H 1.23 -1.83 -2.25", "Si -1.47 3.57 -3.68", "Ge -4.24 0.82 -3.60", "Ge -1.55 -1.89 -3.58", "Ge 1.25 0.89 -3.69", "H -0.02 4.85 -0.98", "H 2.44 2.35 -1.02"]}, "run_times": ["the ground state of a slab in VASP, in PBEsol and then r²SCAN, with its answer to a field (89 atoms): 626 s on 16 vCPUs (Intel Xeon).", "the ground state of a slab in VASP, in PBEsol and then r²SCAN and then HSE06 (89 atoms): 1,175 s on 16 vCPUs (AMD EPYC).", "a core hole of a slab in VASP, in PBEsol and then r²SCAN, 5 runs (89 atoms): 278 to 498 s each on 16 vCPUs (AMD EPYC, Intel Xeon).", "a core hole of a slab in VASP, in PBEsol and then r²SCAN and then HSE06, 5 runs (89 atoms): 535 to 922 s each on 16 vCPUs (AMD EPYC, Intel Xeon)."]}